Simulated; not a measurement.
{"formula": "CuSnTe2", "space_group": "P2/m", "property": "relaxed structure and formation energy", "method": {"name": "r²SCAN+rVV10", "program": "dft"}, "notes": ["A learned potential took the relaxation's first steps, and DFT finished it. No distortion of lower symmetry was looked for, except any that an order of spins or orbitals brings, so the crystal may be unstable against one.", "The values with spin–orbit coupling rest on a further run, with no atom moved. All the others leave it out.", "The hull is built from a list of measured and predicted phases of these elements, in the same method. Most of those were relaxed by a learned potential and then loosely by DFT, which in a few left the potential's cell as it was.", "In our tests the cohesive energies of 22 transition metals missed by 0.4 eV per atom on average, and a compound carries its elements' errors in proportion.", "The states at the Fermi level are averaged over about 0.1 eV.", "A label such as Sn1 counts that element's sites, in the structure's order.", "The formation energy is relative to fcc Cu, grey Sn and trigonal Te.", "Our list of phases has no other structure of this formula, so none was compared."], "values": {"formation_energy_eV_per_atom": -0.124, "energy_above_hull_meV_per_atom": 73, "cohesive_energy_eV_per_atom": 3.28, "band_gap_eV": 0.0, "states_at_fermi_level_per_eV_per_atom": 0.27, "unenhanced_sommerfeld_coefficient_mJ_per_K2_per_mol_of_atoms": 0.64, "density_g_per_cm3": 6.45, "volume_Å3_per_atom": 28.17, "magnetic_order": "none", "formation_energy_with_spin_orbit_eV_per_atom": -0.116, "band_gap_with_spin_orbit_eV": 0.0, "states_at_fermi_level_with_spin_orbit_per_eV_per_atom": 0.27, "dimensions_of_bonding": 3, "is_polar": false, "nearest_neighbours_Å": {"Cu–Te": 2.54, "Sn–Te": 3.01}, "neighbours": {"Cu": "4 Te (1 at 2.54, 2 at 2.61 and 1 at 2.67 Å) and 1 Cu at 2.54 Å [CuTe₄ tetrahedron, angles 102 to 122°]", "Sn1": "6 Te (2 at 3.08 and 4 at 3.12 Å) [SnTe₆ octahedron]", "Sn2": "6 Te at 3.01 Å [SnTe₆ octahedron, angles 86 to 94°]", "Te1": "2 Cu at 2.54 and 2.67 Å (58° apart) and 3 Sn (2 at 3.01 and 1 at 3.08 Å)", "Te2": "2 Cu at 2.61 Å (111° apart) and 3 Sn (1 at 3.01 and 2 at 3.12 Å)"}, "shortest_distances_of_other_pairs_Å": {"Cu–Sn": 3.71}, "lowest_mixture_of_other_formulas": [{"formula": "Cu5Sn2Te7", "space_group": "C2", "share_of_atoms": 0.7, "formation_energy_eV_per_atom": -0.16, "structure_is_from": "the Materials Project"}, {"formula": "SnTe", "space_group": "Fm-3m", "share_of_atoms": 0.3, "formation_energy_eV_per_atom": -0.283, "structure_is_from": "the Materials Project"}], "energy_above_that_mixture_meV_per_atom": 73}, "structure": {"cell": {"a": 7.161, "b": 4.31, "c": 7.32, "beta": 93.94}, "sites": [["Cu", "2m", 0.4011, 0, 0.3492], ["Sn", "1a", 0, 0, 0], ["Sn", "1f", 0, 0.5, 0.5], ["Te", "2m", 0.2469, 0, 0.6717], ["Te", "2n", 0.2593, 0.5, 0.194]], "relaxed_in": "r²SCAN+rVV10", "before_relaxation": {"source": "a calculated one from the Alexandria database", "space_group": "P2/m", "cell": {"a": 7.264, "b": 4.343, "c": 7.489, "beta": 93.79}, "sites": [["Cu", "2m", 0.3999, 0, 0.3503], ["Sn", "1a", 0, 0, 0], ["Sn", "1f", 0, 0.5, 0.5], ["Te", "2m", 0.2478, 0, 0.6707], ["Te", "2n", 0.2563, 0.5, 0.196]]}}, "notes_on_the_results": {"notes": ["Through its 4 Te, Cu shares edges with 1 Cu and 3 Sn, and corners with 2 Cu (Cu–Te–Cu 111°) and 6 Sn. Through its 6 Te, Sn1 shares edges with 2 Cu and 6 Sn, and corners with 8 Cu. Through its 6 Te, Sn2 shares edges with 4 Cu and 6 Sn, and corners with 4 Cu.", "No lower state came from starting with parallel spins.", "Its electrons could fill whole bands, but these overlap the next by at least 0.79 eV."], "on_the_method": {"known_error": "On compounds with a large volume per atom in our tests, it missed measured formation enthalpies by 0.06 eV per atom and volumes by 1.7% on average. Its competing phases and elements may have used any of our builds. Put on one zero, their energies agreed within 0.13 meV per atom in nine of ten, but about one magnetic run in fifty ended in another state."}}, "run_times": {"relaxation_and_ground_state": ["The learned potential PET-MAD, first guess at the structure, which DFT may not use (8 atoms): 12 s on 4 vCPUs (AMD EPYC).", "r²SCAN+rVV10 single point, 2 runs (8 atoms): 11 s (150 k-points, light settings) and 14 s (48 k-points, spin-polarised) on 4 vCPUs (AMD EPYC).", "r²SCAN+rVV10 single point, 3 runs (8 atoms): from 8 s (150 k-points, spin-polarised, light settings) to 13 s (400 k-points) on 16 vCPUs (AMD EPYC), summing to 31 s.", "r²SCAN+rVV10 relaxation (8 atoms, 168 k-points, 5 steps): 12 s on 16 vCPUs (AMD EPYC).", "r²SCAN+rVV10 single point with band energies (8 atoms, 192 k-points, bands at 289 k-points): 14 s on 16 vCPUs (AMD EPYC).", "r²SCAN+rVV10 single point with density of states (8 atoms, 105 k-points, 840-point k-mesh for the density of states): 15 s on 16 vCPUs (AMD EPYC).", "r²SCAN+rVV10+SOC single point with density of states (8 atoms, 105 k-points, 840-point k-mesh for the density of states): 40 s on 16 vCPUs (AMD EPYC).", "Together these used 32 vCPU-minutes."]}}